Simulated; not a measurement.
{"formula": "CsCaMnBr5", "space_group": "C2/c", "property": "magnetic ground state among collinear orders", "method": {"name": "r²SCAN+U+rVV10 (U = 1.7 eV on Mn)", "program": "dft", "known_error": "On oxides and halides with a U in our tests, it told rightly whether a magnet has a net moment or is an antiferromagnet in 158 of 184, missed measured ordered moments by 0.3 μB on average, and gave an order to 10 of 11 that really have none. Its competing phases and elements may have used any of our builds. Put on one zero, their energies agreed within 0.13 meV per atom in nine of ten, but about one magnetic run in fifty ended in another state."}, "notes": ["The moments are spins alone, and a site's is that within a sphere whose radius is about 0.4 of its atom's shortest bond.", "In our tests on five chlorides and bromides, the gap in r²SCAN with a U was up to 1.5 eV too narrow."], "caution": "Some of these results are doubtful; see the notes after them.", "values": {"magnetic_order": "antiferromagnetic", "kind_of_order_is_decided_in_this_method": false, "net_moment_μB_per_formula_unit": 0.0, "site_moments_μB": {"Mn": [4.44, -4.44]}, "list_of_orders": [{"order": "spins opposed in all of the Mn–Mn pairs at 5.78 Å and none at 7.04 Å", "energy_meV_per_magnetic_atom": -0.3}, {"order": "spins opposed in half of the Mn–Mn pairs at 5.78 Å and half at 7.04 Å", "energy_meV_per_magnetic_atom": -0.3}, {"order": "spins opposed in none of the Mn–Mn pairs at 5.78 Å and all at 7.04 Å", "energy_meV_per_magnetic_atom": -0.2}, {"order": "spins opposed in half of the Mn–Mn pairs at 5.78 Å and none at 7.04 Å", "energy_meV_per_magnetic_atom": -0.2}, {"order": "the ground state's order (spins opposed in all of the Mn–Mn pairs at 5.78 Å and all at 7.04 Å)", "energy_meV_per_magnetic_atom": -0.1}, {"order": "parallel spins", "energy_meV_per_magnetic_atom": 0}]}, "structure": {"cell": {"a": 9.525, "b": 12.896, "c": 10.268, "beta": 112.02}, "sites": [["Cs", "4e", 0, 0.3497, 0.25], ["Ca", "4a", 0, 0, 0], ["Mn", "4e", 0, 0.6866, 0.25], ["Br", "4e", 0, 0.0792, 0.25], ["Br", "8f", 0.1116, 0.2068, 0.6079], ["Br", "8f", 0.188, 0.4231, 0.9422]], "relaxed_in": "r²SCAN+U+rVV10 (U = 1.7 eV on Mn)", "starting_structure": "a calculated one from the Alexandria database"}, "ground_state": {"method": "r²SCAN+U+rVV10", "program": "dft", "energy_above_hull_meV_per_atom": 67}, "notes_on_the_results": {"notes": ["By their coarse meshes of k-points, the list's energies can be several meV off.", "The lowest orders that were compared lie within 1 meV per magnetic atom of each other, so in this method the crystal would order only below about 10 K, if at all, unless other pairs of spins couple more strongly.", "The magnetic order is undecided, since the lowest states are too close to rank with confidence. One of them has a net moment of 5.0 μB per formula unit, and the values are for another. Spins are opposed in all of the Mn–Mn pairs at 5.78 Å and in all at 7.04 Å. The spins form alternating (001) layers, 4.8 Å apart.", "This is the lowest state found from nine collinear starts. The list's distances and energies, per Mn, are from rougher runs with fewer k-points, on the structure relaxed from parallel spins. With the full k-points, and relaxed only where that promised a gain, this state lies 0.1 meV per Mn below parallel spins. Relaxing this order promised next to no gain, so its structure is the one to which the parallel start relaxed. The order that is lowest in the list has no final run to set against this one, so the pattern of the opposed spins is in doubt. The gap depends on the order: in r²SCAN+U+rVV10 and on the same k-points, another state, with a net moment of 5.0 μB per formula unit, has a gap that is 0.31 eV narrower. The list leaves out further states, from −0.2 up."]}}